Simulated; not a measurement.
{"formula": "CsSr2Nb3O10", "space_group": "P4/mmm", "property": "dielectric response", "method": {"name": "r²SCAN perturbation theory, at 0 K", "program": "dft"}, "notes": ["The indices and the reflectance, at normal incidence, hold well below the gap and above the vibrations, and the polarisability is by Clausius and Mossotti's relation. A single permittivity is a mean over directions, and the single index and the reflectance follow from the mean electronic permittivity. The principal indices are listed lowest first, and the birefringence is their spread.", "Tensors have x along a and y in the plane of a and b, and a Born tensor is that of the atom at its site's listed position, with a row for each direction of the field. An element's sites are numbered in the structure's order.", "The listed frequencies are harmonic, at Γ and transverse, with each degenerate set given once, and a negative one is imaginary. Stability away from Γ wasn't calculated.", "The remaining notes are on the crystal's structure and ground state.", "The gap in r²SCAN is typically 20 to 30% too narrow, by our tests."], "caution": "Some of these results are doubtful; see the notes after them.", "values": {"static_permittivity": null, "electronic_permittivity": 4.28, "ionic_permittivity": null, "refractive_index": 2.07, "principal_refractive_indices": [1.976, 2.113, 2.113], "birefringence": 0.137, "reflectance_below_the_gap": 0.121, "electronic_polarisability_Å3_per_formula_unit": 29.9, "static_permittivity_tensor": null, "electronic_permittivity_tensor": [[4.46, 0, 0], [0, 4.46, 0], [0, 0, 3.91]], "born_charges_e": [{"site": "Cs", "mean": 1.53, "tensor": [[1.36, 0, 0], [0, 1.36, 0], [0, 0, 1.88]]}, {"site": "Sr", "mean": 2.4, "tensor": [[2.51, 0, 0], [0, 2.51, 0], [0, 0, 2.19]]}, {"site": "Nb1", "mean": 7.49, "tensor": [[8.35, 0, 0], [0, 8.35, 0], [0, 0, 5.76]]}, {"site": "Nb2", "mean": 6.61, "tensor": [[7.25, 0, 0], [0, 7.25, 0], [0, 0, 5.35]]}, {"site": "O1", "mean": -3.1, "tensor": [[-6.34, 0, 0], [0, -1.77, 0], [0, 0, -1.18]]}, {"site": "O2", "mean": -1.95, "tensor": [[-1.14, 0, 0], [0, -1.14, 0], [0, 0, -3.59]]}, {"site": "O3", "mean": -2.59, "tensor": [[-1.97, 0, 0], [0, -1.97, 0], [0, 0, -3.82]]}, {"site": "O4", "mean": -2.94, "tensor": [[-5.63, 0, 0], [0, -1.82, 0], [0, 0, -1.39]]}], "infrared_active_frequencies_cm-1": [-32, 46, 55, 87, 132, 152, 166, 175, 223, 233, 399, 433, 528, 602, 636, 900], "permittivity_that_each_adds": null, "other_optical_frequencies_cm-1": [58, 97, 120, 176, 196, 224, 240, 301, 302, 302, 462, 529, 728, 943], "highest_polar_longitudinal_frequency_cm-1": 940}, "structure": {"cell": {"a": 3.944, "c": 15.415}, "sites": [["Cs", "1a", 0, 0, 0], ["Sr", "2g", 0, 0, 0.3562], ["Nb", "1d", 0.5, 0.5, 0.5], ["Nb", "2h", 0.5, 0.5, 0.2178], ["O", "2e", 0, 0.5, 0.5], ["O", "2h", 0.5, 0.5, 0.1036], ["O", "2h", 0.5, 0.5, 0.3736], ["O", "4i", 0, 0.5, 0.2443]], "relaxed_in": "r²SCAN", "starting_structure": "a calculated one from the Materials Project"}, "ground_state": {"method": "r²SCAN", "program": "dft", "energy_above_hull_meV_per_atom": 0, "magnetic_order": "none"}, "notes_on_the_results": {"notes": ["The static permittivity is too unsure to count as a result. A polar vibration, at 32i cm⁻¹, is too near zero to tell whether the crystal would distort, since for such a vibration a real frequency under 37 cm⁻¹ can't be told from an imaginary one. From the electrons and the real vibrations alone, the static permittivity would be 41.5 in the plane of a and b and 15.9 along c, with a mean of 33.0. That leaves out a polar vibration that came out imaginary or at zero, so a real crystal's value may be far higher for a field along that vibration's dipole.", "The lowest optical vibration's kinetic energy is 77% O and 13% Sr, and the highest one's 85% O and 15% Nb.", "By site, the lowest vibration's kinetic energy is 70% O1 and 13% Sr.", "The structure's symmetry forbids piezoelectricity."], "on_the_method": {"known_error": "In our tests against measurements, in r²SCAN, electronic permittivities under 5, in transition metals' compounds, were typically 10% off (4 crystals)."}}, "run_times": {"this_property": ["r²SCAN DFPT Γ-point phonons, permittivity and Born charges with their ground state (16 atoms, 64 k-points, further k-points of its own for the field's response): 43 s on 16 vCPUs (AMD EPYC)."]}}